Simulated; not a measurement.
{"formula": "Y2NiSi", "space_group": "P2_1/m", "property": "plasma frequency and Fermi velocity", "method": {"name": "r²SCAN", "program": "The DFT code and BoltzTraP2 26.3.1", "known_error": "In our tests on 28 metals, its plasma frequencies missed the measured ones by 13% in the median and were mostly too high, most of all in the magnets Fe and FeSn, at 1.7 and 2.6 times the measured."}, "notes": ["The sums over the Fermi surface are at 300 K, without spin–orbit coupling. The plasma frequency is Drude's, unscreened. All electrons are taken to have one mean free path λ, which isn't calculated. Correlations that make electrons heavier are left out."], "caution": "Some of these results are doubtful; see the notes after them.", "values": {"plasma_frequency_eV": 2.0, "rms_fermi_velocity_1e5_m_per_s": 3.19, "resistivity_times_mean_free_path_1e-16_ohm_m2": 42.9, "lowest_plasma_frequency_eV": 1.02, "highest_plasma_frequency_eV": 2.51, "resistivity_times_mean_free_path_along_best_axis_1e-16_ohm_m2": 28.9, "resistivity_times_mean_free_path_along_worst_axis_1e-16_ohm_m2": 125}, "structure": {"cell": {"a": 5.783, "b": 4.087, "c": 7.733, "beta": 110.2}, "sites": [["Y", "2e", 0.2228, 0.25, 0.4138], ["Y", "2e", 0.2243, 0.25, 0.9452], ["Ni", "2e", 0.6052, 0.25, 0.7772], ["Si", "2e", 0.6532, 0.25, 0.2891]], "relaxed_in": "r²SCAN", "starting_structure": "a calculated one from the Alexandria database"}, "ground_state": {"method": "r²SCAN", "program": "dft", "energy_above_hull_meV_per_atom": 33, "magnetic_order": "none"}, "notes_on_the_results": {"notes": ["The plasma frequency is 2.51 eV along c, 2.16 along b and 1.02 normal to the bc plane, with a root mean square of 2.00. On their own k-mesh, these sums have 0.32 states per eV and atom at the Fermi level.", "The resistivity times λ is 28.9 × 10⁻¹⁶ Ω m² along c, 36.5 along b and 125 normal to the bc plane, with a harmonic mean of 42.9.", "A check of the slopes at some points suggests that the interpolation makes the plasma frequency about 4% too low."]}, "run_times": {"this_property": ["r²SCAN single point with band energies, 23 runs (8 atoms, 270 k-points): from 11 s (bands at 126 k-points) to 46 s (bands at 1,582 k-points) on 16 vCPUs (AMD EPYC), summing to 9.7 min.", "BoltzTraP2, band interpolation and Boltzmann transport, 4 runs (8 atoms): from 3 s (7 bands, 126 irreducible k-points) to 25 s (8 bands, 2,442 irreducible k-points) on 4 vCPUs (Intel Xeon), summing to 36 s.", "BoltzTraP2, band interpolation and Boltzmann transport, 2 runs (8 atoms, 8 bands): 1.9 min (6,765 irreducible k-points) and 10 min (14,234 irreducible k-points) on 32 vCPUs (Intel Xeon).", "Together these used 9.0 vCPU-hours."]}}